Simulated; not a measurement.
{"formula": "Ba3Ni6V2O8(AsO4)4", "space_group": "P1", "property": "orbital make-up of the electronic states", "method": {"name": "r²SCAN+U (U = 2.4 eV on Ni and 1 eV on V), with Löwdin's projections of the states", "program": "our DFT code", "known_error": "In our tests on eleven compounds of Cr to Ni, VASP's U, which acts on other orbitals than our DFT code's, gave the d states 1 to 9 points more of the valence edge, in one made the lowest empty state another band's, and moved the d states' centre up by up to 0.4 eV and the anion's p down by up to 0.6 in the five where those were compared, while another choice of orbitals often changes a share by 10 to 60% of itself."}, "notes": ["Our DFT code projects the states on free atoms' orbitals, made orthogonal by Löwdin's method, and our own script averages over energy, so counts and shares are approximate.", "A shell's centre is the mean energy of the middle 80% of its filled states, over all its element's atoms, and its marks are the means around their 10% and 90% points. Its count includes its share of the bonds, so a formally empty shell has one too.", "What a shell has below the lowest energy that is counted, as in the 2s bands of N, O and F, is left out, so its count can be short.", "Energies are from the valence-band top, and states are counted down to −12 eV, or −17 for Ba 5p and As 4s. A shell may have gaps between its marks, so its centre is a mean and needn't be a level. Weight in a distant band can pull a mark far out, and the centre too.", "The U lowers the filled states of the shell that it acts on and raises the empty ones, so these figures depend on its size.", "The shares of the highest filled and the lowest empty state are means over any states that are degenerate with them. Those within 0.3 eV can differ, since a flatter band nearby can outweigh that state.", "The rest of the states lies in shells that aren't named, such as most elements' outer s, or in no orbital, as between the atoms. Most metals' empty p shells aren't projected on, so their neighbours' counts and shares take in part of that weight.", "The empty d shell of Ba is projected on for the shares, and not for the counts.", "The d shell of Ba is wide enough to take in part of the neighbours' states, so its weight in the filled states can be too high.", "These states are calculated without spin–orbit coupling, which would split Ba 5p.", "The remaining notes are on the crystal's structure and ground state.", "In our tests on oxides of divalent Mn or Ni, the gap in r²SCAN with a U was mostly too narrow, by up to 1.8 eV.", "r²SCAN+U can choose the wrong magnetic order, or give one to a crystal that really has none."], "structure": {"cell": {"a": 4.981, "b": 8.28, "c": 13.18, "alpha": 76.86, "beta": 79.1, "gamma": 72.5}, "sites": [["Ba", "1a", 0, 0, 0], ["Ba", "1a", 0.335, 0.0028, 0.3338], ["Ba", "1a", 0.6677, 0.0025, 0.6681], ["Ni", "1a", 0.1126, 0.5033, 0.2781], ["Ni", "1a", 0.2296, 0.4915, 0.0569], ["Ni", "1a", 0.4452, 0.5051, 0.6119], ["Ni", "1a", 0.5628, 0.4894, 0.3912], ["Ni", "1a", 0.7736, 0.5074, 0.9441], ["Ni", "1a", 0.8911, 0.4927, 0.724], ["V", "1a", 0.1015, 0.2769, 0.526], ["V", "1a", 0.7688, 0.2771, 0.1917], ["As", "1a", 0.2344, 0.7227, 0.809], ["As", "1a", 0.4316, 0.2784, 0.859], ["As", "1a", 0.5711, 0.7199, 0.1436], ["As", "1a", 0.9051, 0.7201, 0.4762], ["O", "1a", 0.0355, 0.6525, 0.5945], ["O", "1a", 0.0703, 0.3435, 0.1874], ["O", "1a", 0.1398, 0.9367, 0.7846], ["O", "1a", 0.16, 0.6515, 0.3768], ["O", "1a", 0.1763, 0.3463, 0.9585], ["O", "1a", 0.1967, 0.0629, 0.5496], ["O", "1a", 0.2762, 0.6521, 0.1475], ["O", "1a", 0.2995, 0.3454, 0.7411], ["O", "1a", 0.3646, 0.6559, 0.9273], ["O", "1a", 0.4022, 0.3436, 0.5227], ["O", "1a", 0.4755, 0.934, 0.1208], ["O", "1a", 0.4895, 0.6548, 0.7094], ["O", "1a", 0.5115, 0.3432, 0.2938], ["O", "1a", 0.5272, 0.0645, 0.883], ["O", "1a", 0.61, 0.6522, 0.4806], ["O", "1a", 0.6371, 0.3447, 0.0717], ["O", "1a", 0.7032, 0.6508, 0.2615], ["O", "1a", 0.727, 0.3462, 0.8543], ["O", "1a", 0.8102, 0.9344, 0.452], ["O", "1a", 0.8251, 0.653, 0.0433], ["O", "1a", 0.8434, 0.3438, 0.6277], ["O", "1a", 0.8635, 0.0631, 0.2153], ["O", "1a", 0.9388, 0.6552, 0.8135], ["O", "1a", 0.9704, 0.3432, 0.4059]], "relaxed_in": "r²SCAN+U (U = 2.4 eV on Ni and 1 eV on V)", "starting_structure": "a calculated one from the Materials Project"}, "values": {"filled_shells": {"Ba 5p": {"electrons_per_atom": 5.9, "centre_eV": -10.63, "lower_mark_eV": -10.7, "upper_mark_eV": -10.3}, "Ni 3d": {"electrons_per_atom": 8.2, "centre_eV": -2.33, "lower_mark_eV": -5.0, "upper_mark_eV": -0.6}, "V 3d": {"electrons_per_atom": 2.9, "centre_eV": -3.31, "lower_mark_eV": -4.9, "upper_mark_eV": -1.5}, "As 4s": {"electrons_per_atom": 0.5, "centre_eV": -8.77, "lower_mark_eV": -9.0, "upper_mark_eV": -6.4}, "As 4p": {"electrons_per_atom": 1.2, "centre_eV": -4.94, "lower_mark_eV": -6.3, "upper_mark_eV": -2.3}, "O 2p": {"electrons_per_atom": 5.0, "centre_eV": -2.63, "lower_mark_eV": -5.8, "upper_mark_eV": -0.6}}, "shares_within_0.3_eV_of_the_valence_band_top_percent": {"O 2p": 68, "Ni 3d": 27, "V 3d": 1, "Ba 5d": 1, "the rest": 2}, "shares_within_0.3_eV_of_the_conduction_band_bottom_percent": {"V 3d": 59, "O 2p": 19, "Ni 3d": 16, "Ba 5d": 1, "the rest": 4}, "shares_of_the_highest_filled_state_percent": {"O 2p": 68, "Ni 3d": 28, "Ba 5d": 1, "V 3d": 1, "the rest": 2}, "shares_of_the_lowest_empty_state_percent": {"V 3d": 60, "Ni 3d": 18, "O 2p": 16, "Ba 5d": 1, "the rest": 4}}, "ground_state": {"method": "r²SCAN+U", "program": "our DFT code", "energy_above_hull_meV_per_atom": 0, "magnetic_order": "ferrimagnetic"}, "notes_on_the_results": {"notes": ["The highest energy at which Ba 5p holds most of the states is −10.45 eV, and the next band begins 1.35 eV above that.", "The remaining notes are on the crystal's structure and ground state.", "Its opposed Ni moments are equal, as in an antiferromagnet, and it counts as ferrimagnetic only because no symmetry relates their sites."]}, "run_times": {"this_property": ["Our DFT code, r²SCAN+U single point with density of states, 2 runs (39 atoms, 72 k-points, 420-point k-mesh for the density of states, spin-polarised): 11 to 16 min each on 16 vCPUs (AMD EPYC).", "Of these, the runs added for the analysis of the shells (methods run: r²SCAN+U) used 3.0 vCPU-hours.", "Of these, the runs added for the analysis of the band edges (methods run: r²SCAN+U) used 4.3 vCPU-hours.", "A calculation may also rest on runs that weren't added for it."]}}